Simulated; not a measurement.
{"formula": "VGaAsO", "space_group": "P4/nmm", "property": "orbital make-up of the electronic states", "method": {"name": "r²SCAN, with Löwdin's projections of the states", "program": "our DFT code", "known_error": "In our tests on 61 crystals, our DFT code and VASP agreed within 0.05 eV on a centre and 1 point on a share nine times in ten, but another choice of orbitals often changes a share by 10 to 60% of itself, and typically moves a centre by 0.1 eV, or by 0.3 for an early metal's d and 0.7 for a metal's p."}, "notes": ["Our DFT code projects the states on free atoms' orbitals, made orthogonal by Löwdin's method, and our own script averages over energy, so counts and shares are approximate.", "A shell's centre is the mean energy of the middle 80% of its filled states, over all its element's atoms, and its marks are the means around their 10% and 90% points. Its count includes its share of the bonds, so a formally empty shell has one too.", "What a shell has below the lowest energy that is counted, as in the 2s bands of N, O and F, is left out, so its count can be short.", "Energies are from the Fermi level, and states are counted down to −12 eV, or −17 for Ga 4s and As 4s. A shell may have gaps between its marks, so its centre is a mean and needn't be a level. Weight in a distant band can pull a mark far out, and the centre too.", "Densities of states are of both spins, and are converged to about 5%, except beside narrow peaks and in dips. Those at the Fermi level are averaged over about 0.1 eV, so beside a steep edge they take in its tail.", "The rest of the states lies in shells that aren't named, such as most elements' outer s, or in no orbital, as between the atoms. Most metals' empty p shells aren't projected on, so their neighbours' counts and shares take in part of that weight.", "The remaining notes are on the crystal's structure and ground state.", "r²SCAN can give a metal moments that are too large, or that the real one lacks, and can choose the wrong order."], "caution": "The crystal's structure or ground state is in some doubt; see the notes after the results.", "structure": {"origin_choice": 2, "cell": {"a": 4.105, "c": 8.451}, "sites": [["V", "2c", 0.25, 0.25, 0.5255], ["Ga", "2a", 0.75, 0.25, 0], ["As", "2c", 0.25, 0.25, 0.8294], ["O", "2b", 0.75, 0.25, 0.5]], "relaxed_in": "r²SCAN", "starting_structure": "a calculated one from the Open Quantum Materials Database"}, "values": {"filled_shells": {"V 3d": {"electrons_per_atom": 3.4, "centre_eV": -2.27, "lower_mark_eV": -6.2, "upper_mark_eV": -0.6}, "Ga 4s": {"electrons_per_atom": 1.1, "centre_eV": -7.08, "lower_mark_eV": -13.7, "upper_mark_eV": -1.0}, "Ga 4p": {"electrons_per_atom": 1.3, "centre_eV": -4.36, "lower_mark_eV": -7.2, "upper_mark_eV": -1.7}, "As 4s": {"electrons_per_atom": 1.5, "centre_eV": -11.83, "lower_mark_eV": -14.3, "upper_mark_eV": -6.7}, "As 4p": {"electrons_per_atom": 3.5, "centre_eV": -4.28, "lower_mark_eV": -7.5, "upper_mark_eV": -2.4}, "O 2p": {"electrons_per_atom": 5.1, "centre_eV": -5.62, "lower_mark_eV": -7.0, "upper_mark_eV": -3.4}}, "states_at_the_fermi_level_per_eV_per_atom": 0.23, "mean_states_per_eV_per_atom_in_ranges_from_the_fermi_level": {"−1.5 to 0 eV": 0.47, "−0.3 to 0 eV": 0.16, "0 to 0.3 eV": 0.37, "0 to 1.5 eV": 0.42}, "shares_at_the_fermi_level_percent": {"V 3d": 60, "Ga 4s": 11, "Ga 4p": 11, "O 2p": 7, "As 4p": 5, "As 4s": 3, "the rest": 4}, "states_at_the_fermi_level_per_eV_per_atom_of_its_element": {"V 3d": 0.56, "Ga 4s": 0.1, "Ga 4p": 0.098, "As 4s": 0.033, "As 4p": 0.044, "O 2p": 0.061}}, "ground_state": {"method": "r²SCAN", "program": "our DFT code", "energy_above_hull_meV_per_atom": 341, "magnetic_order": "antiferromagnetic"}, "notes_on_the_results": {"notes": ["Within 1.5 eV of the Fermi level the density of states, per eV and atom and averaged over about 0.1 eV, is highest (1.03) at −1.05 eV. It stays above half of that from −1.23 to −0.78 eV. Within 1.5 eV of the Fermi level it is lowest (0.13) at −0.15 eV.", "The remaining notes are on the crystal's structure and ground state.", "The crystal's relaxation moved far from the starting structure.", "In its magnetic order, a distortion strains the crystal by up to 0.4%, which is averaged out in the structure that is given."]}, "run_times": {"this_property": ["Our DFT code, r²SCAN single point with density of states (16 atoms, 180 k-points, 1,056-point k-mesh for the density of states, spin-polarised): 93 s on 16 vCPUs (AMD EPYC)."]}}